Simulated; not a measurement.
{"formula": "LaMgIr4", "space_group": "F-43m", "property": "relaxed structure and formation energy", "method": {"name": "r²SCAN", "program": "our DFT code", "known_error": "On alloys and other crystals with few anions or none in our tests, it missed measured formation enthalpies by 0.05 eV per atom and volumes by 1.5% on average. Its competing phases and elements may have used any of our builds. Put on one zero, their energies agreed within 0.13 meV per atom in nine of ten, but about one magnetic run in fifty ended in another state."}, "notes": ["A learned potential took the relaxation's first steps, and DFT finished it. No distortion of lower symmetry was looked for, except any that an order of spins or orbitals brings, so the crystal may be unstable against one.", "The values with spin–orbit coupling rest on a further run, with no atom moved. All the others leave it out. In our tests on six compounds, our DFT code and VASP differed by 0.01 eV per atom on average in the coupling's effect on the formation energy.", "The hull is built from a list of measured and predicted phases of these elements, in the same method. Most of those were relaxed by a learned potential and then loosely by DFT, which in a few left the potential's cell as it was.", "In our tests the cohesive energies of 22 transition metals missed by 0.4 eV per atom on average, and a compound carries its elements' errors in proportion.", "The states at the Fermi level are averaged over about 0.1 eV.", "The formation energy is relative to double hcp La, hcp Mg and fcc Ir.", "Our list of phases has no other structure of this formula, so none was compared."], "caution": "Some of these results are doubtful; see the notes after them.", "values": {"formation_energy_eV_per_atom": -0.484, "energy_above_hull_meV_per_atom": 73, "cohesive_energy_eV_per_atom": 6.17, "band_gap_eV": 0.0, "states_at_fermi_level_per_eV_per_atom": 1.12, "unenhanced_sommerfeld_coefficient_mJ_per_K2_per_mol_of_atoms": 2.64, "density_g_per_cm3": 14.41, "volume_Å3_per_atom": 17.9, "magnetic_order": "none", "formation_energy_with_spin_orbit_eV_per_atom": -0.497, "band_gap_with_spin_orbit_eV": 0.0, "states_at_fermi_level_with_spin_orbit_per_eV_per_atom": 1.04, "dimensions_of_bonding": 3, "is_polar": false, "nearest_neighbours_Å": {"Ir–Ir": 2.66, "La–Ir": 3.13, "Mg–Ir": 3.13}, "neighbours": {"La": "12 Ir at 3.13 Å and 4 Mg at 3.27 Å", "Mg": "12 Ir at 3.13 Å and 4 La at 3.27 Å", "Ir": "6 Ir (3 at 2.66 and 3 at 2.68 Å), 3 Mg at 3.13 Å and 3 La at 3.13 Å [icosahedron]"}, "lowest_mixture_of_other_formulas": [{"formula": "LaIr2", "space_group": "Fd-3m", "share_of_atoms": 0.5, "formation_energy_eV_per_atom": -0.781, "structure_is_from": "the Materials Project"}, {"formula": "Mg2Ir3", "space_group": "C2/m", "share_of_atoms": 0.278, "formation_energy_eV_per_atom": -0.377, "structure_is_from": "the Materials Project"}, {"formula": "MgIr3", "space_group": "Imm2", "share_of_atoms": 0.222, "formation_energy_eV_per_atom": -0.28, "structure_is_by_analogy": true}], "energy_above_that_mixture_meV_per_atom": 73}, "structure": {"cell": {"a": 7.545}, "sites": [["La", "4a", 0, 0, 0], ["Mg", "4c", 0.25, 0.25, 0.25], ["Ir", "16e", 0.6244, 0.6244, 0.6244]], "relaxed_in": "r²SCAN", "before_relaxation": {"source": "a calculated one from the Alexandria database", "space_group": "F-43m", "cell": {"a": 7.592}, "sites": [["La", "4a", 0, 0, 0], ["Mg", "4c", 0.25, 0.25, 0.25], ["Ir", "16e", 0.6245, 0.6245, 0.6245]]}}, "notes_on_the_results": {"notes": ["In a separate calculation of its elastic constants at 0 K, a strain lowered the structure's energy, so it came out mechanically unstable. These values are for it undistorted.", "No lower state came from starting with parallel or opposed spins. The first, coarse run had moments, which died in the relaxation."]}, "run_times": {"relaxation_and_ground_state": ["The learned potential PET-MAD, first guess at the structure, which DFT may not use (6 atoms): 13 s on 4 vCPUs (Intel Xeon).", "Our DFT code, r²SCAN single point, 16 runs: from 6 s (6 atoms, 7×7×7 k-mesh, light settings) to 27 s (12 atoms, 256 k-points, spin-polarised, light settings) on 4 vCPUs (AMD EPYC), summing to 4.0 min.", "Our DFT code, r²SCAN single point, 2 runs (12 atoms, 216 k-points, spin-polarised, light settings): 13 s each on 16 vCPUs (AMD EPYC).", "Our DFT code, r²SCAN relaxation, 2 runs (6 atoms, 7×7×7 k-mesh, spin-polarised, 4 steps): 19 to 21 s each on 4 vCPUs (AMD EPYC).", "Our DFT code, r²SCAN single point with band energies (6 atoms, 432 k-points, bands at 72 k-points): 12 s on 4 vCPUs (AMD EPYC).", "Our DFT code, r²SCAN single point with density of states (6 atoms, 6×6×6 k-mesh, 12×12×12 k-mesh for the density of states): 9 s on 4 vCPUs (AMD EPYC).", "Our DFT code, r²SCAN+SOC single point with density of states (6 atoms, 6×6×6 k-mesh, 12×12×12 k-mesh for the density of states): 10 s on 16 vCPUs (AMD EPYC).", "Together these used 31 vCPU-minutes."]}}